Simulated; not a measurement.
{"formula": "Ba3U2PuO9", "space_group": "C2/m", "property": "magnetic ground state among collinear orders", "method": {"name": "r²SCAN+U (U = 1 eV on uranium and 1 eV on Pu)", "program": "dft", "known_error": "Our tests don't give its error for the magnetic order of a compound of Np or Pu, and it can choose the wrong order, or give one to a crystal that really has none."}, "notes": ["The moments are spins alone, and a site's is that within a sphere whose radius is about 0.4 of its atom's shortest bond.", "A label such as O2 counts that element's sites, in the structure's order.", "The values with spin–orbit coupling rest on a further run, with no atom moved and the spins started along c. All the others leave it out. A small change in an actinide's spin doesn't show that the coupling matters little.", "The moments on uranium and plutonium are the spins alone, without the orbital moment, which opposes the spin and is usually as large or larger. The real moments on uranium and plutonium, and their order, may be quite different, or they may vanish. With five 5f electrons plutonium's real moment is about 1 μB at most, and with six it is zero, so a larger spin here doesn't mean a larger real moment.", "The ground state's two gaps alone don't show whether spin–orbit coupling has inverted the bands.", "In our tests on UO₂, CeO₂ and CeF₃, the gap in r²SCAN+U was about 1 to 3 eV too narrow (against the measured gaps in Chen and Kaltsoyannis, J. Phys. Chem. C 126, 11426, 2022; Lukens et al., Chemical Science, 2023; and Itoh et al., Journal of Luminescence, 2009)."], "caution": "Some of these results are doubtful; see the notes after them.", "values": {"magnetic_order": "ferromagnetic", "kind_of_order_is_decided_in_this_method": false, "net_moment_μB_per_formula_unit": 8.0, "magnetisation_T": 0.36, "site_moments_μB": {"U": 1.29, "Pu": 4.28, "O2": -0.04, "O1": -0.05, "O4": -0.05, "O3": -0.04}, "with_spin_orbit": {"sizes_of_spin_moments_μB": {"U": 1.18, "Pu": 4.11}, "net_spin_moment_μB_per_formula_unit": 7.61}, "without_it_on_the_same_k_points": {"sizes_of_spin_moments_μB": {"U": 1.29, "Pu": 4.28}, "net_spin_moment_μB_per_formula_unit": 8.0}, "list_of_orders": [{"order": "parallel spins", "energy_meV_per_magnetic_atom": 0}, {"order": "spins opposed in none of the Pu–U pairs at 4.36 Å, half of the U–U pairs at 4.41 Å, half of the Pu–U pairs at 4.45 Å and none of the U–U pairs at 4.60 Å", "energy_meV_per_magnetic_atom": 0.3}, {"order": "spins opposed in all of the Pu–U pairs at 4.36 Å, half of the U–U pairs at 4.41 Å, half of the Pu–U pairs at 4.45 Å and none of the U–U pairs at 4.60 Å", "energy_meV_per_magnetic_atom": 5.3}, {"order": "Pu opposed to U (spins opposed in all of the Pu–U pairs at 4.36 Å, none of the U–U pairs at 4.41 Å, all of the Pu–U pairs at 4.45 Å and none of the U–U pairs at 4.60 Å)", "energy_meV_per_magnetic_atom": 13.0}, {"order": "spins opposed in all of the Pu–U pairs at 4.36 Å, all of the U–U pairs at 4.41 Å, all of the Pu–U pairs at 4.45 Å and all of the U–U pairs at 4.60 Å", "energy_meV_per_magnetic_atom": 67}]}, "structure": {"cell": {"a": 10.889, "b": 6.237, "c": 7.724, "beta": 90.22}, "sites": [["Ba", "2a", 0, 0, 0], ["Ba", "4i", 0.3278, 0, 0.3326], ["U", "4i", 0.3265, 0, 0.8295], ["Pu", "2c", 0, 0, 0.5], ["O", "2b", 0, 0.5, 0], ["O", "4e", 0.25, 0.25, 0], ["O", "4i", 0.1425, 0, 0.7174], ["O", "8j", 0.1184, 0.2554, 0.3526]], "relaxed_in": "r²SCAN+U (U = 1 eV on uranium and 1 eV on Pu)", "starting_structure": "a calculated one from the Alexandria database"}, "ground_state": {"method": "r²SCAN+U", "program": "dft", "energy_above_hull_meV_per_atom": 52}, "notes_on_the_results": {"notes": ["By their coarse meshes of k-points, the list's energies can be several meV off.", "The crystal's relaxation moved far from the starting structure.", "The crystal's relaxation began in space group P-3m1 with 15 atoms in the primitive cell, and didn't keep that symmetry.", "The magnetic order is undecided, since the lowest states are too close to rank with confidence. The values are for one of them. The pairs that O bridges at over 140° are Pu–O–U at 4.36 Å (156°) and 4.45 Å (162°); and U–O–U at 4.41 Å (180°) and 4.60 Å (180°).", "This is the lowest state found from 14 collinear starts. The list's distances and energies, per U or Pu atom, are from rougher runs with fewer k-points, on the structure relaxed from parallel spins. The list leaves out further states, from +5.4 up.", "The electrons with a U may settle in several states, and this is the lowest that a search found in this cell. The orbitals with a U have less symmetry than the starting structure, and the atoms were free to follow. An order of f orbitals can distort a crystal far more here than it really does."]}}